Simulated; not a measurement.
{"formula": "YRh5P2", "space_group": "Immm", "property": "optical response and colour of a metal", "method": {"name": "r²SCAN", "program": "dft", "known_error": "In our tests on 21 metals, its reflectance near 633 nm missed the measured one by 4 percentage points in the median, but by 19 to 28 in copper, TiN and AuAl₂, and in an earlier test by 38 in VN."}, "notes": ["The spectrum is that of independent particles, without local fields or spin–orbit coupling. The free electrons' damping isn't calculated, but taken as 0.1 eV. The transitions between bands are smeared by 0.1 eV, and their lifetimes, which would smooth peaks and dips, are left out.", "A reflectance is a flat surface's at normal incidence, and the colour is that of its mirror reflection in daylight. They and ε are means over polarisations. The film is free-standing and has that mean ε, and the sunlight is AM1.5G. The sphere is far smaller than the wavelength, and a value for a range is a mean over photon energy.", "The lowest plasmon is taken as the first energy at which ε₁ rises through zero with an ε₂ under 2, or under 5 if that zero is sharp. The strongest peak of energy loss can lie far higher. Over 8 eV ε₁ often grazes zero, so the plasmon can be many eV wide, and another zero could have counted. Its energy hasn't been tested against measurement."], "structure": {"cell": {"a": 3.868, "b": 6.702, "c": 9.361}, "sites": [["Y", "2a", 0, 0, 0], ["Rh", "2d", 0.5, 0, 0.5], ["Rh", "8l", 0, 0.2025, 0.3508], ["P", "4j", 0.5, 0, 0.257]], "relaxed_in": "r²SCAN", "starting_structure": "a calculated one from the Alexandria database"}, "values": {"unscreened_plasma_energy_of_free_electrons_eV": 3.6, "least_unscreened_plasma_energy_over_polarisations_eV": 3.29, "polarisation_of_plasmon_and_onset": "along a", "lowest_plasmon_eV": 17.41, "interband_onset_eV": null, "reflectance_percent": {"450 nm": 56, "550 nm": 53, "633 nm": 58, "650 nm": 59}, "permittivity_at_633_nm": {"ε1": -3.1, "ε2": 23}, "interband_ε2": {"0.5 eV": 47, "0.75 eV": 38, "1 eV": 38, "1.25 eV": 38, "1.5 eV": 36, "2 eV": 22, "3 eV": 15, "5 eV": 7.6}, "plasmonic_quality_−ε1/ε2_at_633_nm": 0.13, "colour_CIELAB": {"L*": 79, "a*": 4, "b*": -1, "C*": 4}, "sunlight_absorbed_by_an_opaque_piece_percent": 41, "daylight_through_a_10_nm_film_percent": 22, "width_of_hyperbolic_range_eV": 0.0, "absorption_of_a_small_sphere_in_water_um2_per_um3": {"400 to 700 nm": 14, "700 to 1350 nm": 4.0}, "mean_interband_ε2_from_800_to_2500_nm": 38}, "ground_state": {"method": "r²SCAN", "program": "dft", "energy_above_hull_meV_per_atom": 29, "magnetic_order": "none"}, "notes_on_the_results": {"notes": ["The free electrons' plasma energy is 3.60 eV (4.0 along a, 3.4 along b and 3.3 along c). The plasmon is given for light polarised along a, where the crystal conducts best. That polarisation's ε₁ first rises through zero at 0.86 eV, but with an ε₂ of 28 that is too damped to count as a plasmon. The lowest zero that is sharp, or has little loss, is the plasmon at 17.41 eV.", "For light polarised along a, the ε₂ of the transitions between bands is already over 1 at 0.3 eV, the lowest energy that is looked at, so no onset is given. A clear window, in which it stays under 1 just above the plasmon, is looked for only where the plasmon lies under 5 eV.", "At 633 nm, by axis, ε is −2.5 + 18i along a, −7.2 + 25i along b and 0.42 + 27i along c. Depending on the polarisation, it reflects 55% along a, 63% along b and 58% along c, a contrast of 8 points.", "The absorption of a small sphere of it in water has no strong, clear peak between 0.5 and 5 eV, but rises to 58 μm² per μm³ by 5 eV. The sphere's plasmon needs ε₁ near −3.5 and a small ε₂.", "From 6.27 eV to 8 eV, the highest that is looked at, ε₁ is negative for one polarisation and positive for another, and that is the widest of several such stretches. But to count as hyperbolic it has to be larger in size than ε₂ in both, and no such range is 0.05 eV wide. Within that stretch it comes nearest at 7.99 eV, where ε is 0.99 + 4.3i along a, −1.4 + 4.9i along b and 0.36 + 4.8i along c."]}, "run_times": {"this_property": ["r²SCAN single point with independent-particle optics (8 atoms, 540 k-points, 270-point k-mesh for the optics, 122 bands, k·p interpolation between the k-points): 83 s on 4 vCPUs (AMD EPYC)."]}}